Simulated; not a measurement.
{"formula": "Sr3MgGeN4", "space_group": "Pnna", "property": "electric field gradients and quadrupole couplings", "method": {"name": "r²SCAN", "program": "dft", "known_error": "In our tests on 74 crystals, 83 quadrupole couplings of various elements lay typically 10% from the measured ones, and within 25% four times in five, though small ones can be far off."}, "notes": ["The gradients are for atoms at rest. Vzz is the tensor's principal value of largest size. A coupling is the size of eQVzz/h, for the isotope's tabulated quadrupole moment Q (Stone, IAEA, INDC(NDS)-0833, 2021). A site's number counts its element's sites in the structure's order.", "The remaining notes are on the crystal's structure and ground state.", "The gap in r²SCAN is typically 20 to 30% too narrow, by our tests."], "caution": "Some of these results are doubtful; see the notes after them.", "structure": {"cell": {"a": 5.94, "b": 10.328, "c": 9.613}, "sites": [["Sr", "4c", 0.25, 0, 0.0925], ["Sr", "8e", 0.1127, 0.1532, 0.4094], ["Mg", "4d", 0.6576, 0.25, 0.25], ["Ge", "4c", 0.25, 0, 0.7681], ["N", "8e", 0.0152, 0.0839, 0.6641], ["N", "8e", 0.1175, 0.6364, 0.6284]], "relaxed_in": "r²SCAN", "starting_structure": "a measured one from the Crystallography Open Database"}, "values": {"sites": {"Sr1": {"Vzz_1e21_V_per_m2": 8.94, "asymmetry": 0.74, "isotope": "87Sr", "quadrupole_coupling_size_MHz": 65.9, "highest_NQR_line_MHz": 10.5}, "Sr2": {"Vzz_1e21_V_per_m2": 7.3, "asymmetry": 0.94, "isotope": "87Sr", "quadrupole_coupling_size_MHz": 53.9, "highest_NQR_line_MHz": 8.31}, "Mg": {"Vzz_1e21_V_per_m2": -1.89, "asymmetry": 0.35, "isotope": "25Mg", "quadrupole_coupling_size_MHz": 9.1, "highest_NQR_line_MHz": 2.67}, "Ge": {"Vzz_1e21_V_per_m2": -3.67, "asymmetry": 0.51, "isotope": "73Ge", "quadrupole_coupling_size_MHz": 17.4, "highest_NQR_line_MHz": 2.83}, "N1": {"Vzz_1e21_V_per_m2": 3.97, "asymmetry": 0.32, "Vzz_axis": "at 14° to its shortest bond (to Ge)", "isotope": "14N", "quadrupole_coupling_size_MHz": 1.96, "highest_NQR_line_MHz": 1.63}, "N2": {"Vzz_1e21_V_per_m2": 4.12, "asymmetry": 0.6, "Vzz_axis": "towards a neighbouring Ge", "isotope": "14N", "quadrupole_coupling_size_MHz": 2.04, "highest_NQR_line_MHz": 1.83}}}, "ground_state": {"method": "r²SCAN", "program": "dft", "energy_above_hull_meV_per_atom": 0, "magnetic_order": "none"}, "notes_on_the_results": {"notes": ["By Löwdin's projections, N1's p orbital along the axis of Vzz holds 1.33 electrons, and the two across it 1.54 each on average; N2's p orbital along the axis of Vzz holds 1.32 electrons, and the two across it 1.54 each on average. These counts move charge from anions to cations, so they compare only between sites with like neighbours, and to about 0.03 electron. In our tests such counts followed large changes of a gradient, but not always those of about 10%.", "Where the asymmetry is near 1, Vzz's sign and axis say little."]}, "run_times": {"this_property": ["r²SCAN single point with electric field gradients (36 atoms, 72 k-points): 14 s on 16 vCPUs (AMD EPYC).", "r²SCAN single point (36 atoms, 72 k-points): 26 s on 16 vCPUs (Intel Xeon).", "Together these used 11 vCPU-minutes."]}}